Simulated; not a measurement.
{"formula": "Ni15ZnSi4", "space_group": "P4/mmm", "property": "orbital make-up of the electronic states", "method": {"name": "r²SCAN, with Löwdin's projections of the states", "program": "our DFT code", "known_error": "In our tests on 61 crystals, our DFT code and VASP agreed within 0.05 eV on a centre and 1 point on a share nine times in ten, but another choice of orbitals often changes a share by 10 to 60% of itself, and typically moves a centre by 0.1 eV, or by 0.3 for an early metal's d and 0.7 for a metal's p."}, "notes": ["Our DFT code projects the states on free atoms' orbitals, made orthogonal by Löwdin's method, and our own script averages over energy, so counts and shares are approximate.", "A shell's centre is the mean energy of the middle 80% of its filled states, over all its element's atoms, and its marks are the means around their 10% and 90% points. Its count includes its share of the bonds, so a formally empty shell has one too.", "In our tests against measurement (in arXiv:1505.05245 and arXiv:2007.11150), r²SCAN put the d states of Zn and Cd 1.6 to 3.2 eV too high.", "Energies are from the Fermi level, and states are counted down to −12 eV, or −17 for Zn 3d and Si 3p. A shell may have gaps between its marks, so its centre is a mean and needn't be a level. Weight in a distant band can pull a mark far out, and the centre too.", "Densities of states are of both spins, and are converged to about 5%, except beside narrow peaks and in dips. Those at the Fermi level are averaged over about 0.1 eV, so beside a steep edge they take in its tail.", "The rest of the states lies in shells that aren't named, such as most elements' outer s, or in no orbital, as between the atoms. Most metals' empty p shells aren't projected on, so their neighbours' counts and shares take in part of that weight.", "The remaining notes are on the crystal's structure and ground state.", "r²SCAN can give a metal moments that are too large, or that the real one lacks, and can choose the wrong order."], "caution": "The crystal's structure or ground state is in some doubt; see the notes after the results.", "structure": {"cell": {"a": 3.478, "c": 17.408}, "sites": [["Ni", "1a", 0, 0, 0], ["Ni", "2e", 0, 0.5, 0.5], ["Ni", "2g", 0, 0, 0.2035], ["Ni", "2g", 0, 0, 0.401], ["Ni", "4i", 0, 0.5, 0.1044], ["Ni", "4i", 0, 0.5, 0.3016], ["Zn", "1c", 0.5, 0.5, 0], ["Si", "2h", 0.5, 0.5, 0.2003], ["Si", "2h", 0.5, 0.5, 0.4005]], "relaxed_in": "r²SCAN", "starting_structure": "a guess, made by putting other elements into another crystal's structure, and relaxing or resizing it with learned potentials"}, "values": {"filled_shells": {"Ni 3d": {"electrons_per_atom": 8.9, "centre_eV": -2.15, "lower_mark_eV": -4.3, "upper_mark_eV": -0.7}, "Zn 3d": {"electrons_per_atom": 10.0, "centre_eV": -7.21, "lower_mark_eV": -7.4, "upper_mark_eV": -6.3}, "Si 3p": {"electrons_per_atom": 3.0, "centre_eV": -5.11, "lower_mark_eV": -7.6, "upper_mark_eV": -2.3}}, "states_at_the_fermi_level_per_eV_per_atom": 0.54, "mean_states_per_eV_per_atom_in_ranges_from_the_fermi_level": {"−1.5 to 0 eV": 1.79, "−0.3 to 0 eV": 0.67, "0 to 0.3 eV": 0.46, "0 to 1.5 eV": 0.43}, "shares_at_the_fermi_level_percent": {"Ni 3d": 90, "Si 3p": 4, "the rest": 6}, "states_at_the_fermi_level_per_eV_per_atom_of_its_element": {"Ni 3d": 0.65, "Zn 3d": 0.014, "Si 3p": 0.095}}, "ground_state": {"method": "r²SCAN", "program": "our DFT code", "energy_above_hull_meV_per_atom": 5, "magnetic_order": "ferromagnetic", "kind_of_order_is_decided_in_this_method": false}, "notes_on_the_results": {"notes": ["Within 1.5 eV of the Fermi level the density of states, per eV and atom and averaged over about 0.1 eV, is highest (2.95) at −1.30 eV. It stays above half of that from −1.78 to −0.68 eV, which reaches beyond those 1.5 eV. Within 1.5 eV of the Fermi level it is lowest (0.32) at the upper end of that range.", "The remaining notes are on the crystal's structure and ground state.", "The magnetic order is undecided, since the lowest states are too close to rank with confidence."]}, "run_times": {"this_property": ["Our DFT code, r²SCAN single point with density of states (20 atoms, 300 k-points, 1,444-point k-mesh for the density of states, spin-polarised): 74 s on 16 vCPUs (AMD EPYC)."]}}